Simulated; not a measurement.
{"formula": "BaIn4Ga3", "space_group": "P4/mmm", "property": "plasma frequency and Fermi velocity", "method": {"name": "r²SCAN", "program": "The DFT code and BoltzTraP2 26.3.1", "known_error": "In our tests on 28 metals, its plasma frequencies missed the measured ones by 13% in the median and were mostly too high, most of all in the magnets Fe and FeSn, at 1.7 and 2.6 times the measured."}, "notes": ["BoltzTraP2 interpolated the bands from 1673 irreducible k-points. The sums over the Fermi surface are at 300 K, without spin–orbit coupling. The plasma frequency is Drude's, unscreened. All electrons are taken to have one mean free path λ, which isn't calculated. Correlations that make electrons heavier are left out."], "values": {"plasma_frequency_eV": 4.94, "rms_fermi_velocity_1e5_m_per_s": 9.58, "resistivity_times_mean_free_path_1e-16_ohm_m2": 21.3, "lowest_plasma_frequency_eV": 2.83, "highest_plasma_frequency_eV": 5.71, "resistivity_times_mean_free_path_along_best_axis_1e-16_ohm_m2": 16.7, "resistivity_times_mean_free_path_along_worst_axis_1e-16_ohm_m2": 48.1}, "structure": {"cell": {"a": 4.957, "c": 8.337}, "sites": [["Ba", "1a", 0, 0, 0], ["In", "4i", 0, 0.5, 0.3196], ["Ga", "1b", 0, 0, 0.5], ["Ga", "2h", 0.5, 0.5, 0.1518]], "relaxed_in": "r²SCAN", "starting_structure": "a calculated one from the Alexandria database"}, "ground_state": {"method": "r²SCAN", "program": "dft", "energy_above_hull_meV_per_atom": 4, "magnetic_order": "none"}, "notes_on_the_results": {"notes": ["The plasma frequency is 5.71 eV in the ab plane and 2.83 along c, with a root mean square of 4.94. On their own k-mesh, these sums have 0.26 states per eV and atom at the Fermi level.", "The resistivity times λ is 16.7 × 10⁻¹⁶ Ω m² in the ab plane and 48.1 along c, with a harmonic mean of 21.3."]}, "run_times": {"this_property": ["r²SCAN single point with band energies, 2 runs (8 atoms, 216 k-points): 18 s (bands at 50 k-points) and 24 s (bands at 108 k-points) on 4 vCPUs (AMD EPYC).", "r²SCAN single point with band energies, 7 runs (8 atoms, 216 k-points): from 9 s (bands at 252 k-points) to 39 s (bands at 1,673 k-points) on 16 vCPUs (AMD EPYC), summing to 1.8 min.", "BoltzTraP2, band interpolation and Boltzmann transport, 5 runs (8 atoms, 5 bands): from 8 s (252 irreducible k-points) to 28 s (1,673 irreducible k-points) on 4 vCPUs (AMD EPYC), summing to 67 s.", "Together these used 36 vCPU-minutes."]}}